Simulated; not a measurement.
{"formula": "CuRuO4", "space_group": "Pnc2", "property": "relaxed structure and formation energy", "method": {"name": "r²SCAN+U (U = 3 eV on Cu)", "program": "dft", "known_error": "On oxides, oxysalts and halides of mono- and divalent Cu in our tests, each left out of the fit of its elements' energies, it missed measured formation enthalpies by 0.02 eV per atom on average. Its competing phases and elements may have used one too. Put on one zero, their energies agreed within 0.13 meV per atom in nine of ten, but about one magnetic run in fifty ended in another state."}, "notes": ["A learned potential took the relaxation's first steps, and DFT finished it. No distortion of lower symmetry was looked for, except any that an order of spins or orbitals brings, so the crystal may be unstable against one.", "The hull is built from a list of measured and predicted phases of these elements, in the same method. Most of those were relaxed by a learned potential and then loosely by DFT, which in a few left the potential's cell as it was.", "The energies of the metals with a U, and of O₂, F₂ and Cl₂, each have a shift that is fitted to measured formation enthalpies.", "The states at the Fermi level are averaged over about 0.1 eV.", "A label such as O1 counts that element's sites, in the structure's order.", "The formation energy is relative to Cu's fitted energy, hcp Ru and O₂'s fitted energy.", "The calculation leaves out spin–orbit coupling, which is strong on Ru, and can change or remove the moments, and with them the order and any gap.", "r²SCAN+U can choose the wrong magnetic order, or give one to a crystal that really has none."], "caution": "Some of these results are doubtful; see the notes after them.", "values": {"formation_energy_eV_per_atom": -0.88, "energy_above_hull_meV_per_atom": 54, "band_gap_eV": 0.0, "states_at_fermi_level_per_eV_per_atom": 0.37, "unenhanced_sommerfeld_coefficient_mJ_per_K2_per_mol_of_atoms": 0.87, "density_g_per_cm3": 6.25, "volume_Å3_per_atom": 10.12, "magnetic_order": "antiferromagnetic", "kind_of_order_is_decided_in_this_method": true, "net_moment_μB_per_formula_unit": 0.0, "dimensions_of_bonding": 3, "is_polar": true, "nearest_neighbours_Å": {"Ru–O": 1.84, "Cu–O": 1.98}, "neighbours": {"Cu": "6 O (4 at 1.98 and 2 at 2.06 Å) [CuO₆ octahedron, angles 78 to 101°]", "Ru": "6 O (2 at 1.84, 2 at 1.89 and 2 at 2.03 Å) [RuO₆ octahedron, uneven bonds, angles 82 to 97°]", "O1": "1 Ru at 1.84 Å and 2 Cu at 1.98 and 2.06 Å", "O2": "2 Ru at 1.89 and 2.03 Å and 1 Cu at 1.98 Å"}, "shortest_distances_of_other_pairs_Å": {"Cu–Ru": 3.04, "Cu–Cu": 3.57, "Ru–Ru": 3.57}, "lowest_mixture_of_other_formulas": [{"formula": "Ru2O5", "space_group": "C2/c", "share_of_atoms": 0.583, "formation_energy_eV_per_atom": -1.136, "structure_is_from": "Alexandria"}, {"formula": "CuO", "space_group": "C2/c", "share_of_atoms": 0.333, "formation_energy_eV_per_atom": -0.813, "structure_is_from": "the Materials Project"}, {"formula": "O2", "share_of_atoms": 0.083}], "energy_above_that_mixture_meV_per_atom": 54}, "structure": {"cell": {"a": 4.905, "b": 4.399, "c": 5.629}, "sites": [["Cu", "2a", 0, 0, 0], ["Ru", "2b", 0.5, 0, 0.3195], ["O", "4c", 0.188, 0.2254, 0.2755], ["O", "4c", 0.3348, 0.7446, 0.5492]], "relaxed_in": "r²SCAN+U (U = 3 eV on Cu)", "before_relaxation": {"source": "a calculated one from the Alexandria database", "space_group": "Pnc2", "cell": {"a": 4.955, "b": 4.453, "c": 5.717}, "sites": [["Cu", "2a", 0, 0, 0], ["Ru", "2b", 0.5, 0, 0.3321], ["O", "4c", 0.1914, 0.2257, 0.2801], ["O", "4c", 0.3364, 0.7457, 0.5559]]}}, "notes_on_the_results": {"notes": ["Learned potentials relaxed some other structures of this formula and put them higher, and DFT didn't calculate them. The nearest is in space group I4_1/a, and is estimated to lie about 125 meV per atom higher.", "The relaxed crystal is itself among the listed phases, one from Alexandria.", "Occupations of the d shells' natural orbitals, out of 1 for each spin, with U = 3 eV on Cu: Cu, majority 0.99 × 3, 0.98, 0.95 and minority 0.99 × 3, 0.83, 0.48.", "The electrons with a U may settle in several states, and this is the lowest that a search found in this cell.", "The crystal comes out as a metal with its U, which suits insulators: a U favours moments, and an order of charges or orbitals that would open a gap can be missed."]}, "run_times": {"relaxation_and_ground_state": ["The learned potential PET-MAD, first guess at the structure, which DFT may not use (12 atoms): 10 s on 4 vCPUs (AMD EPYC).", "r²SCAN+U single point (12 atoms, 72 k-points, spin-polarised): 2.1 min on 4 vCPUs (AMD EPYC).", "r²SCAN+U single point, 2 runs (12 atoms, 240 k-points, spin-polarised, light settings): 31 to 35 s each on 16 vCPUs (AMD EPYC).", "r²SCAN+U search for the lowest filling of the orbitals, 2 runs (12 atoms, 24 k-points, spin-polarised, light settings): 21 to 39 s each on 4 vCPUs (AMD EPYC).", "r²SCAN+U single point, 9 runs (12 atoms): from 9 s (48 k-points, spin-polarised, light settings) to 28 s (240 k-points, spin-polarised, light settings) on 4 vCPUs (AMD EPYC), summing to 2.7 min.", "r²SCAN+U single point, 17 runs (spin-polarised): from 10 s (12 atoms, 240 k-points, light settings) to 34 s (12 atoms, 672 k-points) on 16 vCPUs (AMD EPYC), summing to 5.8 min.", "r²SCAN+U relaxation, 2 runs (12 atoms, 336 k-points, spin-polarised): 37 s (7 steps) and 38 s (8 steps) on 16 vCPUs (AMD EPYC).", "r²SCAN+U single point with band energies (12 atoms, 672 k-points, bands at 514 k-points, spin-polarised): 53 s on 16 vCPUs (AMD EPYC).", "Together these used 2.8 vCPU-hours."]}}